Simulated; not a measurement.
{"formula": "C12H8FeN2", "space_group": "P2_1/m", "property": "band gap under pressure", "method": {"name": "r²SCAN+rVV10, from cells of slightly less and more volume with the shape and atoms relaxed, at 0 K", "program": "dft", "known_error": "In our tests of r²SCAN on nine mostly stiff crystals without moments, the gap's dE/d ln V was on average 1.0 eV from the measured one and its dE/dP 7 meV per GPa, though a soft crystal's error per GPa can be many times that."}, "notes": ["Its molecules, chains or layers are only weakly bound to one another, so the modulus, and any slope per GPa, is rough.", "The remaining notes are on the crystal's structure and ground state.", "In a crystal of molecules, the gap in r²SCAN+rVV10 was typically 35 to 45% narrower than by G₀W₀ in our tests."], "caution": "Some of these results are doubtful; see the notes after them.", "structure": {"cell": {"a": 6.424, "b": 11.262, "c": 6.733, "beta": 111.77}, "sites": [["N", "4f", 0.0551, 0.0511, 0.2562], ["H", "2e", 0.8653, 0.25, 0.96], ["H", "2e", 0.9394, 0.25, 0.4467], ["H", "4f", 0.1758, 0.1294, 0.7901], ["H", "4f", 0.3175, 0.5566, 0.611], ["H", "4f", 0.3947, 0.557, 0.1013], ["Fe", "2e", 0.5165, 0.25, 0.1125], ["C", "2e", 0.6852, 0.25, 0.9097], ["C", "2e", 0.7618, 0.25, 0.412], ["C", "4f", 0.2093, 0.112, 0.2863], ["C", "4f", 0.3195, 0.1866, 0.8189], ["C", "4f", 0.3743, 0.6472, 0.6209], ["C", "4f", 0.3984, 0.1853, 0.3278], ["C", "4f", 0.454, 0.6476, 0.1243]], "relaxed_in": "r²SCAN+rVV10", "starting_structure": "a measured one from the Crystallography Open Database"}, "values": {"gap_slope_with_pressure_meV_per_GPa": -44.8, "gap_slope_with_log_volume_eV": 0.58, "least_direct_gap_slope_with_log_volume_eV": 0.53, "hydrostatic_bulk_modulus_GPa": 13.0}, "ground_state": {"method": "r²SCAN+rVV10", "program": "dft", "energy_above_hull_meV_per_atom": 291, "band_gap_eV": 2.79, "magnetic_order": "none"}, "notes_on_the_results": {"notes": ["With 2% less and more volume (steps of 0.02 in ln V), and the shape and atoms relaxed, the pressure changes by +0.28 and −0.24 GPa, which is a bulk modulus of 13.0 GPa. Each 1% of volume changes a by 0.38%, b by 0.32% and c by 0.35%, and the angles too.", "The r²SCAN+rVV10 gap changes by −11 meV when squeezed and by +12 meV when stretched, so dE/d ln V is 0.58 eV and dE/dP is −44.8 meV per GPa.", "The least direct gap changes by −10 meV when squeezed and by +11 meV when stretched, so its dE/d ln V is 0.53 eV and its dE/dP is −40.9 meV per GPa.", "A slope of under 1 eV in the volume is within the method's error, so even its sign is unsure."]}, "run_times": {"this_property": ["r²SCAN+rVV10 relaxation in a fixed cell, 9 runs (46 atoms, 90 k-points): from 23 s (1 step) to 99 s (8 steps) on 16 vCPUs (Intel Xeon), summing to 7.7 min.", "r²SCAN+rVV10 single point with band energies, 3 runs (46 atoms, 18 k-points, bands at 39 k-points): 11 to 26 s each on 16 vCPUs (Intel Xeon), summing to 50 s.", "Together these used 2.3 vCPU-hours."]}}